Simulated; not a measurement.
{"formula": "SrLaPd2As2", "space_group": "P-3m1", "property": "Bader charges", "method": {"name": "r²SCAN, with Bader's analysis of the density", "program": "our DFT code", "known_error": "In our tests on over 100 crystals, our DFT code's and VASP's mean charges of an element differed by 0.01 e in the median, and by about 0.3 e at most, in perchlorates, where our DFT code's match a calculation with all the electrons."}, "notes": ["A Bader charge is not an oxidation state: in a salt it's usually smaller, and in an alloy it also counts how the atoms share the space.", "Our own script averages the atoms' charges, and gives any maximum of the density on a bond between two like atoms of a non-metal or metalloid to those atoms.", "Electrons between the atoms, as in an electride, count as an atom's unless the density has a maximum there."], "structure": {"cell": {"a": 4.346, "c": 8.469}, "sites": [["Sr", "1a", 0, 0, 0], ["La", "1b", 0, 0, 0.5], ["Pd", "2d", "1/3", "2/3", 0.256], ["As", "2d", "1/3", "2/3", 0.7389]], "relaxed_in": "r²SCAN", "starting_structure": "a calculated one from the Alexandria database"}, "values": {"mean_charges_e": {"Sr": 1.44, "La": 1.68, "Pd": -0.63, "As": -0.93}, "mean_basin_volumes_Å3": {"Sr": 19.0, "La": 21.4, "Pd": 23.2, "As": 25.9}}, "ground_state": {"method": "r²SCAN", "program": "our DFT code", "energy_above_hull_meV_per_atom": 0, "magnetic_order": "none"}, "run_times": {"this_property": ["Our DFT code, r²SCAN single point with Bader charges (6 atoms, 882 k-points): 16 s on 4 vCPUs (AMD EPYC)."]}}